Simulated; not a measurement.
{"formula": "SrLaFeSnO6", "space_group": "Pc", "property": "electric field gradients and quadrupole couplings", "method": {"name": "r²SCAN+U (U = 2.5 eV on Fe)", "program": "dft", "known_error": "In our tests on 74 crystals, none a known magnet or with a U, 83 quadrupole couplings lay typically 10% from the measured ones, but small ones can be far off, and in four salts with nearly degenerate d orbitals Fe's Mössbauer splittings were mostly 1.6 to 3 times too large."}, "notes": ["The gradients are for atoms at rest. Vzz is the tensor's principal value of largest size. A coupling is the size of eQVzz/h, for the isotope's tabulated quadrupole moment Q (Stone, IAEA, INDC(NDS)-0833, 2021). A site's number counts its element's sites in the structure's order.", "Spin–orbit coupling is left out, which can move the gradients at and beside Sn. In our tests it moved some heavy elements' by next to nothing, and Bi's in Bi₂Se₃ by over half.", "The gradients are those of the magnetic state, whose order, uneven filling of the orbitals or slight distortion can give a site a gradient or an asymmetry that the structure's symmetry forbids. Where it makes a site's atoms differ, the largest is given. An NQR line leaves out the hyperfine field of that order, which would split it.", "The remaining notes are on the crystal's structure and ground state.", "In our tests on oxides, the gap in r²SCAN with a U missed measured ones by 0.5 eV on average, and was about as often too wide as too narrow.", "r²SCAN+U can choose the wrong magnetic order, or give one to a crystal that really has none."], "values": {"sites": {"Sr": {"Vzz_1e21_V_per_m2": -4.91, "asymmetry": 0.47, "isotope": "87Sr", "quadrupole_coupling_size_MHz": 36.2, "highest_NQR_line_MHz": 5.92}, "La": {"Vzz_1e21_V_per_m2": -11.0, "asymmetry": 0.33, "Vzz_axis": "at 47° to its shortest bond (to O)", "isotope": "139La", "quadrupole_coupling_size_MHz": 54.5, "highest_NQR_line_MHz": 11.6}, "Fe": {"Vzz_1e21_V_per_m2": 0.36, "asymmetry": 0.65}, "Sn": {"Vzz_1e21_V_per_m2": 0.94, "asymmetry": 0.68}, "O1": {"Vzz_1e21_V_per_m2": 6.57, "asymmetry": 0.46, "isotope": "17O", "quadrupole_coupling_size_MHz": 4.07, "highest_NQR_line_MHz": 1.17}, "O2": {"Vzz_1e21_V_per_m2": 6.63, "asymmetry": 0.13, "isotope": "17O", "quadrupole_coupling_size_MHz": 4.11, "highest_NQR_line_MHz": 1.23}, "O3": {"Vzz_1e21_V_per_m2": 6.65, "asymmetry": 0.46, "isotope": "17O", "quadrupole_coupling_size_MHz": 4.12, "highest_NQR_line_MHz": 1.19}, "O4": {"Vzz_1e21_V_per_m2": 6.72, "asymmetry": 0.13, "isotope": "17O", "quadrupole_coupling_size_MHz": 4.16, "highest_NQR_line_MHz": 1.24}, "O5": {"Vzz_1e21_V_per_m2": 6.76, "asymmetry": 0.36, "isotope": "17O", "quadrupole_coupling_size_MHz": 4.18, "highest_NQR_line_MHz": 1.23}, "O6": {"Vzz_1e21_V_per_m2": 6.54, "asymmetry": 0.2, "isotope": "17O", "quadrupole_coupling_size_MHz": 4.05, "highest_NQR_line_MHz": 1.21}}}, "structure": {"cell": {"a": 5.644, "b": 5.68, "c": 9.771, "beta": 125.16}, "sites": [["Sr", "2a", 0, 0.2231, 0], ["La", "2a", 0.4846, 0.2874, 0.4993], ["Fe", "2a", 0.2445, 0.2481, 0.7504], ["Sn", "2a", 0.7441, 0.2466, 0.2498], ["O", "2a", 0.0064, 0.4708, 0.7877], ["O", "2a", 0.0783, 0.0371, 0.292], ["O", "2a", 0.4264, 0.4731, 0.2117], ["O", "2a", 0.4906, 0.0421, 0.7078], ["O", "2a", 0.5586, 0.2707, 0.9974], ["O", "2a", 0.9128, 0.236, 0.5016]], "relaxed_in": "r²SCAN+U (U = 2.5 eV on Fe)", "starting_structure": "a calculated one from the Materials Project"}, "ground_state": {"method": "r²SCAN+U", "program": "dft", "energy_above_hull_meV_per_atom": 24, "magnetic_order": "antiferromagnetic"}, "run_times": {"this_property": ["r²SCAN+U single point with electric field gradients (40 atoms, 96 k-points, spin-polarised): 64 s on 16 vCPUs (AMD EPYC)."]}}